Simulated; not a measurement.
{"material": "Au(001) on TaB(111) (CrB structure)", "family": "metal films on borides", "design": {"metal": "Au(001)", "substrate": "TaB(111)"}, "interface": "Au(001) on TaB(111) (CrB structure)", "metal_structure": "fcc", "model": "A clean film on a clean face, at 0 K. It is strained to a common cell with at least six of its atoms to a layer, and never to a smaller one or a multiple of that, even where the two lattices match, so it usually meets the face at many different sites. The work of adhesion is the work to part them, or twice the metal's surface energy if that is less. The contact angle follows from it by the Young–Dupré equation.", "method": "r²SCAN+rVV10 with PAW at 450 eV, in the DFT code. The learned potential PET-MAD searched for the face's reconstruction and the film's placing, and DFT relaxed the lowest that it found, with the ceramic's lower half held and the film's outer layers rigid. There is no dipole correction. Each material's crystal and surface energy, and an insulator's band edges, were calculated once beforehand, and aren't among this design's timed runs.", "check_against_measurements": {"summary": "The work of adhesion was compared with published wetting, mostly read at second hand (Samsonov 1973, Passerone 2006 and 2007, and others). Nearly all is of liquid drops, whose works were divided by 0.78, the median ratio of the liquids' measured tensions to the calculated surface energies. On 18 pairs, changes were 1.21 J/m² off, against 1.36 for predicting none. All 18 were calculated to wet fully, though 13 were measured at over 90°, perhaps on oxidised faces. Each value is then twice the metal's surface energy, whatever the substrate. With one disputed pair, Cu on TiB₂, the method is no better than predicting no change. The height is unchecked. Those pairs are all on TiB₂, ZrB₂ and HfB₂, so the other borides are unchecked, as are films of Sb, Bi and compounds.", "properties": {"work of adhesion": {"bar": "missed, with an error in a change of 1.21 J/m² where at most 0.45 was allowed, and 55% of signs right where 80% were needed", "least_change_taken_as_resolved": "1.3 J/m²"}}}, "work_of_adhesion_J_per_m2": 2.79, "work_to_part_J_per_m2": 3.21, "work_to_part_before_sides_relax_J_per_m2": 3.41, "work_to_part_by_PET_MAD_J_per_m2": 2.78, "given_back_as_sides_relax_J_per_m2": {"film": 0.08, "ceramic": 0.12}, "contact_angle_degrees": 0, "metal_surface_energy_J_per_m2": 1.39, "ceramic_surface_energy_mean_of_both_faces_J_per_m2": 3.65, "first_layer_above_highest_ceramic_atom_angstrom": 1.96, "first_layer_to_nearest_ceramic_atom": {"Au–B": {"least_angstrom": 2.17, "mean_angstrom": 2.58, "film_atoms": 10, "film_atoms_near_the_least": 6, "near_means_within_angstrom": 0.35}, "Au–Ta": {"least_angstrom": 2.67, "mean_angstrom": 2.8, "film_atoms": 10, "film_atoms_near_the_least": 10, "near_means_within_angstrom": 0.35}}, "in_the_top_angstrom_of_a_cell_of_the_bare_face": "2 B and 2 Ta", "area_angstrom2": 81.4, "film_principal_strains": [0.0049, -0.0366], "angle_as_laid_between_film_shortest_in_plane_bond_and_face_shortest_repeat_degrees": 38.1, "k_mesh": [5, 2, 1], "crystals": ["TaB is indexed in Cmcm, with a = 3.272 Å, b = 8.666 Å, c = 3.150 Å, as DFT relaxed it. It started from the Crystallography Open Database's entry 2310099, which PET-MAD relaxed first."], "structure_relaxed_by_PET_MAD": {"cell_angstrom": [[-3.476, 4.393, 0.0], [-11.575, -8.785, 0.0], [0.0, 0.0, 26.712]], "elements": ["B", "B", "B", "B", "Ta", "Ta", "Ta", "Ta", "Ta", "Ta", "Ta", "Ta", "B", "B", "B", "B", "B", "B", "B", "B", "Ta", "Ta", "Ta", "Ta", "Ta", "Ta", "Ta", "Ta", "B", "B", "B", "B", "B", "B", "B", "B", "Ta", "Ta", "Ta", "Ta", "Ta", "Ta", "Ta", "Ta", "B", "B", "B", "B", "B", "B", "B", "B", "Ta", "Ta", "Ta", "Ta", "Ta", "Ta", "Ta", "Ta", "B", "B", "B", "B", "Au", "Au", "Au", "Au", "Au", "Au", "Au", "Au", "Au", "Au", "Au", "Au", "Au", "Au", "Au", "Au", "Au", "Au", "Au", "Au", "Au", "Au", "Au", "Au", "Au", "Au", "Au", "Au", "Au", "Au", "Au", "Au", "Au", "Au", "Au", "Au", "Au", "Au", "Au", "Au"], "positions_angstrom": [[-9.2, -0.462, 5.5], [-10.356, -4.854, 5.5], [-3.413, 3.931, 5.5], [-4.569, -0.462, 5.5], [-5.772, -2.515, 5.654], [-10.404, -2.515, 5.654], [-11.56, -6.908, 5.654], [-4.616, 1.878, 5.654], [-8.069, -4.24, 6.122], [-12.701, -4.24, 6.122], [-2.282, 0.153, 6.122], [-6.914, 0.153, 6.122], [-8.163, -1.862, 6.036], [-9.319, -6.254, 6.036], [-2.376, 2.531, 6.036], [-3.531, -1.862, 6.036], [-9.178, -2.756, 7.627], [-10.334, -7.149, 7.627], [-3.39, 1.636, 7.627], [-4.546, -2.756, 7.627], [-9.282, -0.377, 7.821], [-10.438, -4.769, 7.821], [-3.495, 4.016, 7.821], [-4.65, -0.377, 7.821], [-6.927, -2.131, 8.265], [-11.559, -2.131, 8.265], [-12.715, -6.524, 8.265], [-5.771, 2.262, 8.265], [-8.198, -4.145, 8.452], [-12.829, -4.145, 8.452], [-2.41, 0.248, 8.452], [-7.042, 0.248, 8.452], [-8.018, -0.641, 9.869], [-9.173, -5.027, 9.867], [-13.805, -5.027, 9.848], [-3.382, -0.64, 9.85], [-9.276, -2.658, 10.03], [-10.439, -7.042, 10.026], [-3.494, 1.736, 10.027], [-4.64, -2.663, 10.03], [-6.921, -4.414, 10.452], [-11.557, -4.406, 10.441], [-1.134, -0.012, 10.44], [-5.764, -0.019, 10.461], [-7.032, -2.031, 10.658], [-11.664, -2.022, 10.649], [-12.822, -6.415, 10.649], [-5.867, 2.358, 10.66], [-7.979, -2.918, 12.076], [-12.641, -2.912, 12.04], [-2.222, 1.484, 12.065], [-6.814, 1.471, 12.089], [-8.129, -0.557, 12.28], [-9.277, -4.936, 12.278], [-13.918, -4.918, 12.217], [-3.505, -0.544, 12.215], [-5.748, -2.285, 12.624], [-10.431, -2.321, 12.635], [-11.598, -6.663, 12.653], [-4.605, 2.162, 12.669], [-6.972, -4.311, 12.735], [-11.644, -4.312, 12.698], [-1.231, 0.122, 12.709], [-5.814, 0.097, 12.791], [-22.409, -9.443, 14.83], [-20.115, -7.716, 14.999], [-17.826, -6.02, 14.854], [-15.374, -4.342, 14.722], [-24.5, -11.467, 14.503], [-23.972, -7.156, 14.879], [-21.821, -5.417, 14.833], [-19.505, -3.84, 14.854], [-17.155, -2.13, 14.677], [-26.044, -9.123, 14.756], [-24.384, -9.313, 17.016], [-22.107, -7.496, 17.063], [-19.752, -5.718, 17.057], [-17.389, -3.982, 16.986], [-15.076, -2.285, 16.85], [-22.682, -11.507, 16.933], [-20.37, -9.704, 17.076], [-18.012, -7.923, 17.073], [-15.662, -6.199, 16.963], [-13.352, -4.482, 16.89], [-22.367, -9.482, 19.162], [-20.052, -7.725, 19.162], [-17.737, -5.968, 19.162], [-15.422, -4.211, 19.162], [-24.682, -11.239, 19.162], [-24.105, -7.286, 19.162], [-21.79, -5.529, 19.162], [-19.475, -3.772, 19.162], [-17.16, -2.015, 19.162], [-26.42, -9.043, 19.162], [-24.394, -9.263, 21.212], [-22.079, -7.506, 21.212], [-19.764, -5.748, 21.212], [-17.449, -3.992, 21.212], [-15.134, -2.234, 21.212], [-22.656, -11.459, 21.212], [-20.341, -9.702, 21.212], [-18.026, -7.945, 21.212], [-15.711, -6.188, 21.212], [-13.396, -4.431, 21.212]]}, "structure_relaxed_by_DFT": {"cell_angstrom": [[-3.476, 4.393, 0.0], [-11.575, -8.785, 0.0], [0.0, 0.0, 26.712]], "elements": ["B", "B", "B", "B", "Ta", "Ta", "Ta", "Ta", "Ta", "Ta", "Ta", "Ta", "B", "B", "B", "B", "B", "B", "B", "B", "Ta", "Ta", "Ta", "Ta", "Ta", "Ta", "Ta", "Ta", "B", "B", "B", "B", "B", "B", "B", "B", "Ta", "Ta", "Ta", "Ta", "Ta", "Ta", "Ta", "Ta", "B", "B", "B", "B", "B", "B", "B", "B", "Ta", "Ta", "Ta", "Ta", "Ta", "Ta", "Ta", "Ta", "B", "B", "B", "B", "Au", "Au", "Au", "Au", "Au", "Au", "Au", "Au", "Au", "Au", "Au", "Au", "Au", "Au", "Au", "Au", "Au", "Au", "Au", "Au", "Au", "Au", "Au", "Au", "Au", "Au", "Au", "Au", "Au", "Au", "Au", "Au", "Au", "Au", "Au", "Au", "Au", "Au", "Au", "Au"], "positions_angstrom": [[-9.2, -0.462, 5.5], [-10.356, -4.854, 5.5], [-3.413, 3.931, 5.5], [-4.569, -0.462, 5.5], [-5.772, -2.515, 5.654], [-10.404, -2.515, 5.654], [-11.56, -6.908, 5.654], [-4.616, 1.878, 5.654], [-8.069, -4.24, 6.122], [-12.701, -4.24, 6.122], [-2.282, 0.153, 6.122], [-6.914, 0.153, 6.122], [-8.163, -1.862, 6.036], [-9.319, -6.254, 6.036], [-2.376, 2.531, 6.036], [-3.531, -1.862, 6.036], [-9.178, -2.756, 7.627], [-10.334, -7.149, 7.627], [-3.39, 1.636, 7.627], [-4.546, -2.756, 7.627], [-9.282, -0.377, 7.821], [-10.438, -4.769, 7.821], [-3.495, 4.016, 7.821], [-4.65, -0.377, 7.821], [-6.927, -2.131, 8.265], [-11.559, -2.131, 8.265], [-12.715, -6.524, 8.265], [-5.771, 2.262, 8.265], [-8.198, -4.145, 8.452], [-12.829, -4.145, 8.452], [-2.41, 0.248, 8.452], [-7.042, 0.248, 8.452], [-8.021, -0.637, 9.852], [-9.178, -5.027, 9.854], [-13.807, -5.023, 9.832], [-3.387, -0.634, 9.833], [-9.294, -2.65, 10.03], [-10.458, -7.033, 10.029], [-3.513, 1.751, 10.02], [-4.66, -2.65, 10.024], [-6.93, -4.398, 10.451], [-11.562, -4.393, 10.443], [-1.142, 0.005, 10.437], [-5.778, 0.002, 10.466], [-7.045, -2.016, 10.65], [-11.682, -2.009, 10.642], [-12.838, -6.401, 10.643], [-5.883, 2.376, 10.65], [-7.993, -2.896, 12.059], [-12.665, -2.901, 12.052], [-2.251, 1.498, 12.066], [-6.841, 1.498, 12.077], [-8.141, -0.526, 12.227], [-9.289, -4.918, 12.233], [-13.94, -4.904, 12.182], [-3.506, -0.516, 12.183], [-5.768, -2.262, 12.631], [-10.45, -2.298, 12.632], [-11.623, -6.644, 12.653], [-4.63, 2.185, 12.653], [-6.999, -4.284, 12.746], [-11.682, -4.291, 12.706], [-1.268, 0.144, 12.719], [-5.838, 0.134, 12.814], [-22.451, -9.4, 14.795], [-20.162, -7.719, 14.99], [-17.85, -6.017, 14.841], [-15.405, -4.298, 14.714], [-24.518, -11.421, 14.496], [-24.032, -7.129, 14.875], [-21.874, -5.418, 14.818], [-19.556, -3.854, 14.805], [-17.212, -2.117, 14.622], [-26.086, -9.105, 14.736], [-24.392, -9.302, 16.953], [-22.113, -7.48, 16.994], [-19.768, -5.722, 16.964], [-17.414, -3.97, 16.898], [-15.107, -2.262, 16.761], [-22.695, -11.501, 16.855], [-20.379, -9.696, 17.008], [-18.017, -7.912, 16.991], [-15.679, -6.189, 16.865], [-13.372, -4.462, 16.807], [-22.364, -9.478, 19.025], [-20.049, -7.721, 19.025], [-17.734, -5.964, 19.025], [-15.419, -4.207, 19.025], [-24.679, -11.235, 19.025], [-24.102, -7.282, 19.025], [-21.787, -5.524, 19.025], [-19.472, -3.767, 19.025], [-17.157, -2.01, 19.025], [-26.417, -9.039, 19.025], [-24.39, -9.258, 21.075], [-22.075, -7.501, 21.075], [-19.76, -5.744, 21.075], [-17.445, -3.987, 21.075], [-15.13, -2.23, 21.075], [-22.652, -11.454, 21.075], [-20.337, -9.697, 21.075], [-18.022, -7.94, 21.075], [-15.707, -6.183, 21.075], [-13.392, -4.426, 21.075]]}, "work_of_adhesion_is_capped": "The calculated work to part is larger than the metal's own work of cohesion, so the work of adhesion is the latter. The work to part is the interface's, and a margin of under about 0.1 J/m² doesn't settle which would break first.", "run_times": ["search of a film's placings with PET-MAD (104 atoms): 69 s on 16 vCPUs (AMD EPYC).", "r²SCAN+rVV10 relaxation of a slab, 5 runs (40 to 104 atoms): 65 to 384 s each on 16 vCPUs (AMD EPYC, Intel Xeon)."]}